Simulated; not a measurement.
{"formula": "Ba4PaIr3O12", "space_group": "R-3m", "property": "refractive index and optical absorption", "method": {"name": "r²SCAN by independent particles, moved to HSE06's gap, without excitons, local fields, phonons or spin–orbit coupling", "program": "dft", "known_error": "In our tests on 54 crystals with direct gaps over 1.2 eV, it missed the refractive index measured below the gap by 3% on average, while Abbe numbers were about a quarter too high, and absorption near the edge was often only half the measured."}, "notes": ["If p, d or f levels of Pa and Ir form a band edge, spin–orbit coupling mixes them, which can brighten a weak or forbidden transition, though not one that parity forbids. r²SCAN misplaces the f levels of Pa, so the transitions from or to them are unreliable.", "The onsets share the error of HSE06's gap. In our three tests on gaps that end in an empty f level, HSE06 without spin–orbit coupling lay 0 to 1.1 eV above the measured optical gap.", "Coordinates of k are in the reciprocal axes of the conventional cell.", "The remaining notes are on the crystal's structure and ground state.", "Few compounds of Pa have been made, so a missing competing phase is likelier than usual.", "Where empty 5f levels set the gap, that in r²SCAN can be far narrower than a hybrid functional's, and we haven't tested it against measurement."], "caution": "Some of these results are doubtful; see the notes after them.", "structure": {"cell": {"a": 5.891, "c": 29.408}, "sites": [["Ba", "6c", 0, 0, 0.1327], ["Ba", "6c", 0, 0, 0.2797], ["Pa", "3a", 0, 0, 0], ["Ir", "3b", 0, 0, 0.5], ["Ir", "6c", 0, 0, 0.415], ["O", "18h", 0.1592, 0.8408, 0.4582], ["O", "18h", 0.1615, 0.8385, 0.6241]], "relaxed_in": "r²SCAN", "starting_structure": "a guess, made by putting other elements into another crystal's structure, and relaxing or resizing it with learned potentials"}, "values": {"refractive_index_at_long_wavelengths": 2.48, "electronic_permittivity": 6.28, "refractive_index_at_589_nm": 3.1, "refractive_index_at_589_nm_by_polarisation": {"across c": 2.33, "along c": 4.62}, "birefringence_at_long_wavelengths": 0.711, "birefringence_at_589_nm": 2.291, "abbe_number": null, "onset_of_direct_absorption_at_1_per_μm_eV": 1.91, "onset_above_band_gap_eV": 0.22, "onset_of_direct_absorption_at_10_per_μm_eV": 2.16, "direct_absorption_at_589_nm_per_μm": 4.2, "efficiency_of_an_ideal_solar_cell_0.5_μm_thick_by_direct_absorption_percent": 20.5}, "ground_state": {"method": "r²SCAN", "program": "dft", "energy_above_hull_meV_per_atom": 0, "magnetic_order": "none"}, "notes_on_the_results": {"notes": ["Every transition is moved up by 0.93 eV, which makes the least direct gap 1.87 eV, as in HSE06. The band gap in HSE06 is 1.69 eV, and without phonons nothing is absorbed between the two.", "The transition across r²SCAN's least direct gap, at a point near k = (0, 0.48, 0.16), is forbidden or nearly so: its Kane energy 2|p|²/m is under 0.01 eV. No transition at that point up to 3.0 eV higher has a mean Kane energy of 1 eV.", "Up to 9 eV, the mean ε₂, smoothed by 0.1 eV, has peaks of 7.9 at 2.7 eV, 2.5 at 4.2 eV, 7.5 at 6.7 eV and 6.7 at 8.1 eV.", "Light of 589 nm lies above the direct gap, so the index there is the real part of a complex one, which we haven't tested and which can change fast with the wavelength. The mean index rises by 0.4562 from 656 to 486 nm, for an Abbe number of 4.6, which doesn't count, since the crystal absorbs at or near those wavelengths.", "The mean indices, the absorption, its onsets and the efficiency are from n and k averaged over the three principal polarisations, whose permittivities are the eigenvalues of the complex tensor. The electronic permittivity is the mean of those eigenvalues in the static limit, and so needn't be the mean index squared. At 589 nm the three polarisations have indices of 2.33, 2.33 and 4.62, and coefficients 4πk/λ of 1.2, 1.2 and 10 per μm. Where the polarisations differ much, a real film or powder can be far from their mean, depending on its grains' size and orientation.", "Sunlight (AM1.5G) offers 22.7 mA/cm² above the band gap of 1.69 eV, of which a film 500 nm thick on a mirror, with no reflection at its front, absorbs 16.1 by direct transitions. With only the radiative loss of a perfect absorber with that gap, a film's efficiency would be 20.5%.", "At photon energies where a polarisation has a negative ε₁ and an ε₂ under 0.05, it reflects light and hardly absorbs it, so its k counts as zero in the absorption, the onsets and the efficiency.", "Spin–orbit coupling, which is left out, narrows the least direct gap by 0.21 eV, and may move the onsets by as much. The absorption at 589 nm could then be much stronger.", "The remaining notes are on the crystal's structure and ground state.", "The crystal's relaxation began in space group C2/m with 20 atoms in the primitive cell, and ended within 0.03 Å of the higher symmetry of space group R-3m."]}, "run_times": {"this_property": ["HSE06 single point with band energies (20 atoms, 64 k-points, bands at 5 k-points): 2.9 min on 16 vCPUs (AMD EPYC).", "r²SCAN single point with independent-particle optics (20 atoms, 108 k-points, 198 bands, k·p interpolation between the k-points): 50 s on 16 vCPUs (Intel Xeon).", "r²SCAN single point with independent-particle optics (20 atoms, 108 k-points, 1 k-point for the optics, 74 empty bands): 11 s on 16 vCPUs (AMD EPYC).", "Together these used 63 vCPU-minutes."]}}